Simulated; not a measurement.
{"formula": "C7H10CuF6NS2", "space_group": "C2/c", "property": "refractive index and optical absorption", "method": {"name": "r²SCAN+rVV10 by independent particles, moved to HSE06's gap, without excitons, local fields, phonons or spin–orbit coupling", "program": "dft", "known_error": "In our tests on three crystals of molecules or rare-gas atoms the refractive index was 6 to 9% too high, partly because their relaxed cells are denser than the measured ones."}, "notes": ["Local fields, which are strong in a molecule or a molecular ion, would lower the index most along its bonds, and can halve the birefringence.", "The onsets rest on HSE06's gap, which is too narrow in such crystals, and leave out excitons, which lower a real edge and so take back much of that error, or reverse it. In our two tests, that gap lay 0.3 and 0.4 eV above the measured edge of absorption.", "Coordinates of k are in the reciprocal axes of the conventional cell.", "The remaining notes are on the crystal's structure and ground state.", "r²SCAN+rVV10 puts Cu's and Ag's filled d levels too high, so such a compound's gap is typically 0.6 to 1.1 eV too narrow, and can close."], "structure": {"cell": {"a": 14.485, "b": 10.441, "c": 8.312, "beta": 113.96}, "sites": [["N", "4e", 0, 0.1896, 0.25], ["H", "8f", 0.043, 0.0345, 0.1436], ["H", "8f", 0.1132, 0.175, 0.1569], ["H", "8f", 0.1275, 0.0097, 0.4725], ["H", "8f", 0.1987, 0.1503, 0.4852], ["H", "8f", 0.2158, 0.0122, 0.377], ["Cu", "4e", 0, 0.5734, 0.25], ["C", "4e", 0, 0.315, 0.25], ["C", "8f", 0.0801, 0.1156, 0.2276], ["C", "8f", 0.0927, 0.2963, 0.7389], ["C", "8f", 0.16, 0.0697, 0.4017], ["S", "8f", 0.0887, 0.4097, 0.2184], ["F", "8f", 0.0484, 0.1926, 0.638], ["F", "8f", 0.1482, 0.2509, 0.902], ["F", "8f", 0.1602, 0.3388, 0.6759]], "relaxed_in": "r²SCAN+rVV10", "starting_structure": "a measured one from the Crystallography Open Database"}, "values": {"refractive_index_at_long_wavelengths": 1.77, "electronic_permittivity": 3.15, "refractive_index_at_589_nm": 1.84, "refractive_index_at_589_nm_by_polarisation": {"nearly perpendicular to the ab plane": 1.58, "at 10° from a": 1.87, "along b": 2.05}, "birefringence_at_long_wavelengths": 0.37, "birefringence_at_589_nm": 0.469, "abbe_number": 13, "onset_of_direct_absorption_at_1_per_μm_eV": 3.36, "onset_above_band_gap_eV": 0.08, "onset_of_direct_absorption_at_10_per_μm_eV": 3.92, "direct_absorption_at_589_nm_per_μm": 0, "efficiency_of_an_ideal_solar_cell_0.5_μm_thick_by_direct_absorption_percent": 1.3}, "ground_state": {"method": "r²SCAN+rVV10", "program": "dft", "energy_above_hull_meV_per_atom": 305, "magnetic_order": "none"}, "notes_on_the_results": {"notes": ["Every transition is moved up by 0.88 eV, which makes the least direct gap 3.30 eV, as in HSE06. That is also its band gap, to within 0.02 eV.", "The transition across r²SCAN+rVV10's least direct gap, at the zone-boundary point k = (1, 0, 0), is forbidden or nearly so: its Kane energy 2|p|²/m is under 0.01 eV. The first transition at that point whose mean Kane energy is 1 eV or more lies 0.60 eV higher.", "Some polarisation reaches 1 per μm at 3.35 eV, and at 4.52 eV all of them do, a spread of 1.17 eV. The first polarisation lies along b and the last nearly perpendicular to the ab plane, 90° apart. In between, the strongest absorption falls back to 0.86 per μm, at 3.78 eV.", "Up to 10 eV, the mean ε₂, smoothed by 0.1 eV, has 5 peaks, of which the lowest in energy and the most prominent are 5.7 at 4.1 eV, 3.8 at 4.5 eV, 1.4 at 7.7 eV and 2.2 at 9.4 eV.", "The remaining notes are on the crystal's structure and ground state.", "Its volume ends 9% smaller than in the measured structure from which it began. The calculation leaves out thermal and zero-point expansion."]}, "run_times": {"this_property": ["HSE06 single point with band energies (54 atoms, 3×3×3 k-mesh, bands at 6 k-points): 50 s on 32 vCPUs (Intel Xeon).", "r²SCAN+rVV10 single point with independent-particle optics (54 atoms, 36 k-points, 252 bands, k·p interpolation between the k-points): 67 s on 16 vCPUs (Intel Xeon).", "r²SCAN+rVV10 single point with independent-particle optics (54 atoms, 36 k-points, 1 k-point for the optics, 71 empty bands): 45 s on 16 vCPUs (Intel Xeon).", "Together these used 57 vCPU-minutes."]}}